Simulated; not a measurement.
{"formula": "Au3Sn2Si", "space_group": "C2/c", "property": "plasma frequency and Fermi velocity", "method": {"name": "r²SCAN", "program": "The DFT code and BoltzTraP2 26.3.1", "known_error": "In our tests on 28 metals, its plasma frequencies missed the measured ones by 13% in the median and were mostly too high, most of all in the magnets Fe and FeSn, at 1.7 and 2.6 times the measured."}, "notes": ["BoltzTraP2 interpolated the bands from 4563 irreducible k-points. The sums over the Fermi surface are at 300 K, without spin–orbit coupling. The plasma frequency is Drude's, unscreened. All electrons are taken to have one mean free path λ, which isn't calculated. Correlations that make electrons heavier are left out."], "values": {"plasma_frequency_eV": 4.56, "rms_fermi_velocity_1e5_m_per_s": 7.13, "resistivity_times_mean_free_path_1e-16_ohm_m2": 18.5, "lowest_plasma_frequency_eV": 4.06, "highest_plasma_frequency_eV": 4.82, "resistivity_times_mean_free_path_along_best_axis_1e-16_ohm_m2": 16.4, "resistivity_times_mean_free_path_along_worst_axis_1e-16_ohm_m2": 22.9}, "structure": {"cell": {"a": 10.906, "b": 8.777, "c": 6.542, "beta": 118.98}, "sites": [["Au", "4e", 0, 0.1775, 0.25], ["Au", "8f", 0.1391, 0.3523, 0.0494], ["Sn", "8f", 0.1707, 0.0367, 0.0832], ["Si", "4e", 0, 0.4567, 0.25]], "relaxed_in": "r²SCAN", "starting_structure": "a calculated one from the Alexandria database"}, "ground_state": {"method": "r²SCAN", "program": "dft", "energy_above_hull_meV_per_atom": 84, "magnetic_order": "none"}, "notes_on_the_results": {"notes": ["The plasma frequency is 4.82 eV at 14° from [10−1], 4.75 at 18° from [101] and 4.06 along b, with a root mean square of 4.56. On their own k-mesh, these sums have 0.36 states per eV and atom at the Fermi level.", "The resistivity times λ is 16.4 × 10⁻¹⁶ Ω m² at 6° from the normal to the ab plane, 17.2 at 6° from a and 22.9 along b, with a harmonic mean of 18.5."]}, "run_times": {"this_property": ["r²SCAN single point with band energies, 14 runs (12 atoms, 180 k-points): from 12 s (bands at 84 k-points) to 72 s (bands at 912 k-points) on 16 vCPUs, summing to 11 min.", "BoltzTraP2, band interpolation and Boltzmann transport, 4 runs (12 atoms, 6 bands): from 7 s (84 irreducible k-points) to 19 s (1,611 irreducible k-points) on 4 vCPUs (AMD EPYC), summing to 43 s.", "BoltzTraP2, band interpolation and Boltzmann transport (12 atoms, 6 bands, 4,563 irreducible k-points): 47 s on 32 vCPUs (AMD EPYC).", "Together these used 3.5 vCPU-hours."]}}